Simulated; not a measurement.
{"formula": "Ti2FePdSb2", "space_group": "I-42d", "property": "core-level shift in X-ray photoemission", "of": {"line": "Sb 3d", "reference": "antimony, in space group 166"}, "method": {"name": "r²SCAN without spin–orbit coupling, with a core electron taken out of one atom in a supercell of 48 atoms, and the valence electrons relaxed (ΔSCF). Our own script subtracts the reference crystal's result", "program": "VASP 6.6.1", "known_error": "Our only tests on magnets were ten lines of Fe, Co, Ni, NiO, Co₃Sn₂S₂, CuBi₂O₄ and VN (to which r²SCAN gives moments), of which divalent Cu's lay 1.5 eV below the measured one, and the others from 0.7 below to 0.4 above, while in ionic oxides without moments most lines were about 1 eV too high."}, "notes": ["Counted from the valence band's top, as the known error's measurements of such crystals are too, a shift tells as much of that top as of the atom's charge. Counted from the Fermi level, as most spectra are, the line would lie higher by up to that top's real distance from the conduction band. The top is r²SCAN's, whose error differs between kinds of state, so a small shift between two crystals with unlike tops may be the functional's.", "If the valence band's top is mainly of the p states of Sb, spin–orbit coupling would raise it, and the shift with it, by tenths of an eV.", "A positive shift is a higher binding energy than the reference's. The initial-state part is from the level's depth in the ground state, and the screening part is positive where the hole is screened less well than in the reference. Satellites, vibrations and surfaces are left out.", "The level's depth is from the crystal's own cell, and the screening part from two runs of the supercell with the same settings, with the hole and without. There the hole's atom is a species of its own, and the others may have softer PAW files.", "The reference was calculated at its measured structure.", "The remaining notes are on the crystal's structure and ground state.", "r²SCAN's large moments can open a gap in a chalcogenide or pnictide of Fe, Co or Ni that is really a metal, as FeSe is, though a real gap may also be over twice as wide.", "r²SCAN can choose the wrong magnetic order, or give one to a crystal that really has none."], "caution": "Some of these results are doubtful; see the notes after them.", "structure": {"cell": {"a": 6.061, "c": 11.979}, "sites": [["Ti", "8d", 0.2342, 0.25, 0.125], ["Fe", "4a", 0, 0, 0], ["Pd", "4b", 0, 0, 0.5], ["Sb", "8d", 0.7635, 0.25, 0.125]], "relaxed_in": "r²SCAN", "starting_structure": "a calculated one from the Open Quantum Materials Database"}, "values": {"binding_energy_shift_eV": null, "counted_from": "the valence band's top", "reference_counted_from": "the Fermi level"}, "ground_state": {"method": "r²SCAN", "program": "our DFT code", "energy_above_hull_meV_per_atom": 0, "magnetic_order": "ferrimagnetic"}, "notes_on_the_results": {"notes": ["Without any hole, VASP's electrons ended with other moments, and so not in the crystal's own state. These numbers are that other state's, and aren't counted as this crystal's values.", "These are the figures that aren't counted. Sb: 527.77 eV, which is 0.43 lower than in antimony: −0.70 from the level's depth in the ground state, and +0.27 from the screening of the hole.", "The spins were started in the crystal's ferrimagnetic order. The reference, antimony, is calculated with no moments allowed, so any shift includes what the moments themselves do.", "The permittivity couldn't be calculated, so the supercell is left charged, with no correction for that. The energies may be too low by 0.1 to 0.3 eV."]}, "run_times": {"this_property": ["Our DFT code, PBEsol+U DFPT permittivity and Born charges with their ground state, stopped by an error (12 atoms, 147 k-points, spin-polarised): 1.8 min on 16 vCPUs (AMD EPYC).", "Its runs, timed or not, include those on its reference."]}}